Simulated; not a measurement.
{"formula": "HfCo6Al5", "space_group": "Cmmm", "property": "relaxed structure and formation energy", "method": {"name": "r²SCAN", "program": "dft", "known_error": "On magnetic metals in our tests, it missed measured formation enthalpies by 0.08 eV per atom and volumes by 2% on average. Its competing phases and elements may have used any of our builds. Put on one zero, their energies agreed within 0.13 meV per atom in nine of ten, but about one magnetic run in fifty ended in another state."}, "notes": ["A learned potential took the relaxation's first steps, and DFT finished it. No distortion of lower symmetry was looked for, except any that an order of spins or orbitals brings, so the crystal may be unstable against one.", "The values with spin–orbit coupling rest on a further run, with no atom moved and the spins started along c. All the others leave it out.", "The hull is built from a list of measured and predicted phases of these elements, in the same method. Most of those were relaxed by a learned potential and then loosely by DFT, which in a few left the potential's cell as it was.", "In our tests the cohesive energies of 22 transition metals missed by 0.4 eV per atom on average, and a compound carries its elements' errors in proportion.", "The states at the Fermi level are averaged over about 0.1 eV.", "A label such as Co1 counts that element's sites, in the structure's order.", "The formation energy is relative to hcp Hf, ferromagnetic fcc Co (lower in r²SCAN than its usual form) and fcc Al.", "Our list of phases has no other structure of this formula, so none was compared.", "r²SCAN puts the magnetic metals Cr, Fe and Co too low in energy beside many of their compounds, so one that has been made can seem unstable, most of all where that element is among its competing phases. In our tests, the formation energies of CoSb, Co₂P, Zr₂Co, HfCo₂, FeGe, FeSi and Cr₃Si lay about 0.1 to 0.2 eV per atom above measured ones, but those of Pt's alloys with Cr or Fe (CrPt₃, FePt, FePt₃ and Fe₃Pt) lay about as far below.", "r²SCAN can give a metal moments that are too large, or that the real one lacks, and can choose the wrong order."], "values": {"formation_energy_eV_per_atom": -0.501, "energy_above_hull_meV_per_atom": 42, "cohesive_energy_eV_per_atom": 4.89, "band_gap_eV": 0.0, "states_at_fermi_level_per_eV_per_atom": 0.24, "unenhanced_sommerfeld_coefficient_mJ_per_K2_per_mol_of_atoms": 0.57, "density_g_per_cm3": 7.57, "volume_Å3_per_atom": 12.19, "magnetic_order": "antiferromagnetic", "kind_of_order_is_decided_in_this_method": true, "net_moment_μB_per_formula_unit": 0.0, "formation_energy_with_spin_orbit_eV_per_atom": -0.504, "band_gap_with_spin_orbit_eV": 0.0, "states_at_fermi_level_with_spin_orbit_per_eV_per_atom": 0.24, "dimensions_of_bonding": 3, "is_polar": false, "nearest_neighbours_Å": {"Co–Al": 2.47, "Hf–Co": 2.55}, "neighbours": {"Hf": "8 Co (4 at 2.55 and 4 at 2.56 Å) and 6 Al (2 at 2.86 and 4 at 2.95 Å)", "Co1": "6 Al (2 at 2.47, 2 at 2.48 and 2 at 2.58 Å), 2 Hf at 2.55 Å and 6 Co (1 at 2.73, 4 at 2.95 and 1 at 2.98 Å)", "Co2": "7 Al at 2.47 to 2.53 Å, 1 Hf at 2.56 Å and 6 Co at 2.78 to 2.95 Å", "Al1": "8 Co (4 at 2.48 and 4 at 2.52 Å), 2 Hf at 2.86 Å and 4 Al at 2.91 Å", "Al2": "8 Co (2 at 2.48, 4 at 2.53 and 2 at 2.58 Å), 4 Al (2 at 2.86 and 2 at 2.87 Å) and 2 Hf at 2.95 Å", "Al3": "8 Co (4 at 2.47 and 4 at 2.49 Å) and 6 Al (2 at 2.86, 2 at 2.91 and 2 at 2.94 Å)"}, "lowest_mixture_of_other_formulas": [{"formula": "CoAl", "space_group": "Pm-3m", "share_of_atoms": 0.667, "formation_energy_eV_per_atom": -0.537, "structure_is_from": "the Materials Project"}, {"formula": "Co2HfAl", "space_group": "Fm-3m", "share_of_atoms": 0.333, "formation_energy_eV_per_atom": -0.554, "structure_is_from": "the Materials Project"}], "energy_above_that_mixture_meV_per_atom": 42}, "structure": {"cell": {"a": 4.129, "b": 12.391, "c": 5.717}, "sites": [["Hf", "2a", 0, 0, 0], ["Co", "4l", 0, 0.5, 0.261], ["Co", "8n", 0, 0.1695, 0.2569], ["Al", "2d", 0, 0, 0.5], ["Al", "4i", 0, 0.3303, 0], ["Al", "4j", 0, 0.3343, 0.5]], "relaxed_in": "r²SCAN", "before_relaxation": {"source": "a calculated one from the Alexandria database", "space_group": "Cmmm", "cell": {"a": 4.107, "b": 12.314, "c": 5.854}, "sites": [["Hf", "2a", 0, 0, 0], ["Co", "4l", 0, 0.5, 0.2607], ["Co", "8n", 0, 0.17, 0.2564], ["Al", "2d", 0, 0, 0.5], ["Al", "4i", 0, 0.3303, 0], ["Al", "4j", 0, 0.3347, 0.5]]}}, "notes_on_the_results": {"notes": ["The relaxed crystal is itself among the listed phases, one from Alexandria."]}, "run_times": {"relaxation_and_ground_state": ["The learned potential PET-OMat, first guess at the structure, which DFT may not use (12 atoms): 9 s on 4 vCPUs (AMD EPYC).", "r²SCAN single point, 2 runs (12 atoms): 16 s (72 k-points, spin-polarised) and 16 s (320 k-points, light settings) on 4 vCPUs (AMD EPYC).", "r²SCAN single point, 35 runs (spin-polarised): from 5 s (12 atoms, 384 k-points, light settings) to 72 s (24 atoms, 288 k-points) on 16 vCPUs, summing to 15 min.", "r²SCAN relaxation, 3 runs (spin-polarised, 5 steps): from 18 s (12 atoms, 270 k-points) to 54 s (24 atoms, 150 k-points) on 16 vCPUs (AMD EPYC), summing to 96 s.", "r²SCAN single point, 4 runs (24 atoms, 160 k-points, spin-polarised, light settings): 26 to 80 s each on 16 vCPUs (AMD EPYC), summing to 4.0 min.", "r²SCAN single point with band energies (12 atoms, 576 k-points, bands at 256 k-points, spin-polarised): 61 s on 16 vCPUs (AMD EPYC).", "r²SCAN single point with density of states (12 atoms, 144 k-points, 1,152-point k-mesh for the density of states, spin-polarised): 27 s on 16 vCPUs (AMD EPYC).", "r²SCAN+SOC single point with density of states (12 atoms, 144 k-points, 1,152-point k-mesh for the density of states): 63 s on 16 vCPUs (AMD EPYC).", "Together these used 6.2 vCPU-hours."]}}